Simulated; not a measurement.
{"formula": "CoSe", "space_group": "P4/nmm", "property": "electric field gradients and quadrupole couplings", "method": {"name": "r²SCAN+rVV10", "program": "dft", "known_error": "In our tests on 74 crystals, none a known magnet or with a U, 83 quadrupole couplings lay typically 10% from the measured ones, but small ones can be far off, and in four salts with nearly degenerate d orbitals Fe's Mössbauer splittings were mostly 1.6 to 3 times too large."}, "notes": ["The gradients are for atoms at rest. Vzz is the tensor's principal value of largest size. A coupling is the size of eQVzz/h, for the isotope's tabulated quadrupole moment Q (Stone, IAEA, INDC(NDS)-0833, 2021).", "The gradients are those of the magnetic state, whose order, uneven filling of the orbitals or slight distortion can give a site a gradient or an asymmetry that the structure's symmetry forbids. Where it makes a site's atoms differ, the largest is given. An NQR line leaves out the hyperfine field of that order, which would split it.", "The remaining notes are on the crystal's structure and ground state.", "Without a U, r²SCAN+rVV10 can turn an insulating sulfide or selenide with moments into a metal, as r²SCAN did GaV₄S₈ in our tests, though most such metals had no gap in HSE06 either.", "r²SCAN+rVV10 can give a metal moments that are too large, or that the real one lacks, and can choose the wrong order.", "r²SCAN puts the magnetic metals Cr, Fe and Co too low in energy beside many of their compounds, so this crystal's energy above the hull may be too high."], "caution": "Some of these results are doubtful; see the notes after them.", "values": {"sites": {"Co": {"Vzz_1e21_V_per_m2": 2.48, "asymmetry": 0.33, "Vzz_axis": "along c", "isotope": "59Co", "quadrupole_coupling_size_MHz": 25.2, "highest_NQR_line_MHz": 5.34}, "Se": {"Vzz_1e21_V_per_m2": -6.74, "asymmetry": 0.08}}}, "structure": {"origin_choice": 2, "cell": {"a": 3.672, "c": 5.452}, "sites": [["Co", "2a", 0.75, 0.25, 0], ["Se", "2c", 0.25, 0.25, 0.2668]], "relaxed_in": "r²SCAN+rVV10", "starting_structure": "a calculated one from the Open Quantum Materials Database"}, "ground_state": {"method": "r²SCAN+rVV10", "program": "dft", "energy_above_hull_meV_per_atom": 106, "magnetic_order": "antiferromagnetic"}, "notes_on_the_results": {"notes": ["By Löwdin's projections, Co's d orbitals hold 7.80 electrons, and dxy + dx²−y² − (dxz + dyz)/2 − dz² is +0.04, with z along the axis of Vzz. These counts move charge from anions to cations, so they compare only between sites with like neighbours, and to about 0.03 electron. A positive imbalance makes Vzz more positive, but uneven p orbitals, which aren't counted, often outweigh it.", "At Se, a coarser mesh of k-points may change the gradient by up to a quarter, or by 0.04 × 10²¹ V/m² where it is small.", "The remaining notes are on the crystal's structure and ground state.", "Another structure of this formula, one built by analogy with a form of MnSe, in space group F-43m, lies 73 meV per atom below the crystal.", "Another structure of this formula, one from the Materials Project in space group P6_3/mmc, lies 39 meV per atom below the crystal."]}, "run_times": {"this_property": ["r²SCAN+rVV10 single point with electric field gradients, 2 runs (8 atoms, spin-polarised): 63 s (1,152 k-points) and 2.3 min (2,880 k-points) on 16 vCPUs (AMD EPYC).", "r²SCAN+rVV10 single point (8 atoms, 600 k-points, spin-polarised): 59 s on 16 vCPUs (AMD EPYC).", "Together these used 70 vCPU-minutes."]}}